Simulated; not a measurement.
{"formula": "ScTeS", "space_group": "Cmcm", "property": "plasma frequency and Fermi velocity", "method": {"name": "r²SCAN+rVV10", "program": "The DFT code and BoltzTraP2 26.3.1", "known_error": "In our tests on 28 metals, its plasma frequencies missed the measured ones by 13% in the median and were mostly too high, most of all in the magnets Fe and FeSn, at 1.7 and 2.6 times the measured."}, "notes": ["BoltzTraP2 interpolated the bands from 1620 irreducible k-points. The sums over the Fermi surface are at 300 K, without spin–orbit coupling. The plasma frequency is Drude's, unscreened. All electrons are taken to have one mean free path λ, which isn't calculated. Correlations that make electrons heavier are left out."], "caution": "Some of these results are doubtful; see the notes after them.", "structure": {"cell": {"a": 3.973, "b": 14.435, "c": 5.215}, "sites": [["Sc", "4c", 0, 0.1925, 0.25], ["Te", "4c", 0, 0.5398, 0.25], ["S", "4c", 0, 0.8059, 0.25]], "relaxed_in": "r²SCAN+rVV10", "starting_structure": "a calculated one from the Alexandria database"}, "values": {"plasma_frequency_eV": 3.75, "rms_fermi_velocity_1e5_m_per_s": 7.21, "resistivity_times_mean_free_path_1e-16_ohm_m2": 27.7, "lowest_plasma_frequency_eV": 1.4, "highest_plasma_frequency_eV": 6.15, "resistivity_times_mean_free_path_along_best_axis_1e-16_ohm_m2": 11.2, "resistivity_times_mean_free_path_along_worst_axis_1e-16_ohm_m2": 115}, "ground_state": {"method": "r²SCAN+rVV10", "program": "dft", "energy_above_hull_meV_per_atom": 92, "magnetic_order": "none"}, "notes_on_the_results": {"notes": ["The plasma frequency is 6.15 eV along c, 1.54 along a and 1.40 along b, with a root mean square of 3.75. On their own k-mesh, these sums have 0.26 states per eV and atom at the Fermi level.", "The resistivity times λ is 11.2 × 10⁻¹⁶ Ω m² along c, 96.1 along a and 115 along b, with a harmonic mean of 27.7.", "Its free electrons move almost only along one direction. Such a metal often opens a gap by a Peierls distortion, which needs a larger cell or less symmetry than the relaxation allows."]}, "run_times": {"this_property": ["r²SCAN+rVV10 single point with band energies (6 atoms, 320 k-points, bands at 99 k-points): 15 s on 4 vCPUs (AMD EPYC).", "r²SCAN+rVV10 single point with band energies, 6 runs (6 atoms, 320 k-points): from 6 s (bands at 268 k-points) to 20 s (bands at 1,620 k-points) on 16 vCPUs, summing to 67 s.", "BoltzTraP2, band interpolation and Boltzmann transport, 4 runs (6 atoms, 3 bands): from 2 s (99 irreducible k-points) to 11 s (1,620 irreducible k-points) on 4 vCPUs (AMD EPYC), summing to 19 s.", "Together these used 20 vCPU-minutes."]}}